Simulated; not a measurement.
{"material": "amorphous Ge₀.₇Si₀.₃O₂ on GaN", "family": "amorphous insulators on GaN and silicon carbide", "design": {"channel": "GaN", "host": "Ge", "guest": "Si", "share": 0.3, "nitrogen": 0}, "what": "one periodic stack of amorphous Ge₀.₇Si₀.₃O₂ and GaN(0001), with two interfaces", "formula": "Ga120Ge28H18N120O89Si12", "method": "Quenched from the melt with the learned potential PET-MAD, and partly relaxed in r²SCAN with the channel's inner planes held. The barriers use this stack's line-up, HSE06 edges for the channel, and dielectric-dependent PBE0 edges for the vibrating glass. The channel is two mirrored halves, whose backs are capped with hydrogen and face each other across a gap.", "check_against_measurements": {"summary": "Barriers for holes were compared with 18 photoemission values from three groups, mostly of simple oxides on GaN. A change of insulator within one group's values was 0.63 eV off, against 1.03 eV for predicting no change, but among the metal oxides alone it was hardly better than predicting no change. Barriers for electrons failed the same check (1.6 eV off, no better than no change), and oxynitrides, the interface's own dipole and the other properties are unchecked.", "properties": {"barrier for holes": {"bar": "missed, with an error in a change of 0.63 eV, where 0.5 was allowed and predicting no change gives 1.03", "least_change_taken_as_resolved": "0.65 eV"}}, "failed": {"barrier for electrons": "an error in a change of 1.63 eV, against a bar of 0.50 and 1.60 for predicting no change"}}, "caveats": ["The hybrid's gaps of these glasses can miss those of real films by about 2 eV either way. Silica's is 9.9 eV against a measured 8.9 (Afanas'ev and Stesmans, 2000), and MgO's barriers on GaN are 2.3 eV for holes and 0.1 for electrons, against a measured 1.2 and 2.8 (Supardan and colleagues, 2019)."], "caution": "Some of these results are doubtful; see the notes after them.", "quench_ps": 13.8, "barriers_ev": {"electrons": 1.965, "holes": 2.326}, "r2scan_gap_at_one_k_point_ev": 2.314, "largest_force_left_ev_angstrom": 0.109, "structure_from_learned_potential": {"lattice_angstrom": [[9.567, 5.524, 0.0], [-9.567, 5.524, 0.0], [0.0, 0.0, 48.964]], "sites_fractional": [["Ga", 0.002, 0.5072, 0.5711], ["Ga", 0.1764, 0.846, 0.5768], ["Ga", 0.0049, 0.0011, 0.5714], ["Ga", 0.1663, 0.3348, 0.5736], ["Ga", 0.3338, 0.664, 0.5735], ["Ga", 0.3288, 0.1583, 0.5715], ["Ga", 0.5079, 0.4991, 0.5771], ["Ga", 0.6657, 0.8371, 0.5726], ["Ga", 0.4992, 0.0001, 0.5733], ["Ga", 0.6727, 0.3391, 0.574], ["Ga", 0.8423, 0.678, 0.5738], ["Ga", 0.8366, 0.1686, 0.5659], ["N", 0.1701, 0.6702, 0.56], ["N", 0.3394, 0.9986, 0.5573], ["N", 0.1676, 0.171, 0.5595], ["N", 0.339, 0.4969, 0.5616], ["N", 0.4986, 0.8327, 0.5602], ["N", 0.5015, 0.3314, 0.5613], ["N", 0.6696, 0.6702, 0.5616], ["N", 0.8358, 0.0012, 0.5585], ["N", 0.6693, 0.1693, 0.5604], ["N", 0.8354, 0.5076, 0.5597], ["N", 0.0092, 0.8392, 0.5594], ["N", 0.0016, 0.339, 0.5591], ["Ga", 0.1682, 0.669, 0.5206], ["Ga", 0.3329, 0.9985, 0.5193], ["Ga", 0.1671, 0.1673, 0.5198], ["Ga", 0.3351, 0.4998, 0.5211], ["Ga", 0.4989, 0.8333, 0.5203], ["Ga", 0.4999, 0.3335, 0.5209], ["Ga", 0.6668, 0.6663, 0.521], ["Ga", 0.8335, 0.9984, 0.5188], ["Ga", 0.6644, 0.1667, 0.5197], ["Ga", 0.8335, 0.5014, 0.52], ["Ga", 0.0025, 0.8337, 0.5202], ["Ga", 0.0022, 0.3359, 0.519], ["N", 0.0, 0.5, 0.5069], ["N", 0.1667, 0.8333, 0.5069], ["N", 0.0, 0.0, 0.5069], ["N", 0.1667, 0.3333, 0.5069], ["N", 0.3333, 0.6667, 0.5069], ["N", 0.3333, 0.1667, 0.5069], ["N", 0.5, 0.5, 0.5069], ["N", 0.6667, 0.8333, 0.5069], ["N", 0.5, 0.0, 0.5069], ["N", 0.6667, 0.3333, 0.5069], ["N", 0.8333, 0.6667, 0.5069], ["N", 0.8333, 0.1667, 0.5069], ["Ga", 0.0, 0.5, 0.4669], ["Ga", 0.1667, 0.8333, 0.4669], ["Ga", 0.0, 0.0, 0.4669], ["Ga", 0.1667, 0.3333, 0.4669], ["Ga", 0.3333, 0.6667, 0.4669], ["Ga", 0.3333, 0.1667, 0.4669], ["Ga", 0.5, 0.5, 0.4669], ["Ga", 0.6667, 0.8333, 0.4669], ["Ga", 0.5, 0.0, 0.4669], ["Ga", 0.6667, 0.3333, 0.4669], ["Ga", 0.8333, 0.6667, 0.4669], ["Ga", 0.8333, 0.1667, 0.4669], ["N", 0.1667, 0.6667, 0.4539], ["N", 0.3333, 1.0, 0.4539], ["N", 0.1667, 0.1667, 0.4539], ["N", 0.3333, 0.5, 0.4539], ["N", 0.5, 0.8333, 0.4539], ["N", 0.5, 0.3333, 0.4539], ["N", 0.6667, 0.6667, 0.4539], ["N", 0.8333, 1.0, 0.4539], ["N", 0.6667, 0.1667, 0.4539], ["N", 0.8333, 0.5, 0.4539], ["N", 0.0, 0.8333, 0.4539], ["N", 1.0, 0.3333, 0.4539], ["Ga", 0.1667, 0.6667, 0.4139], ["Ga", 0.3333, 1.0, 0.4139], ["Ga", 0.1667, 0.1667, 0.4139], ["Ga", 0.3333, 0.5, 0.4139], ["Ga", 0.5, 0.8333, 0.4139], ["Ga", 0.5, 0.3333, 0.4139], ["Ga", 0.6667, 0.6667, 0.4139], ["Ga", 0.8333, 1.0, 0.4139], ["Ga", 0.6667, 0.1667, 0.4139], ["Ga", 0.8333, 0.5, 0.4139], ["Ga", 0.0, 0.8333, 0.4139], ["Ga", 1.0, 0.3333, 0.4139], ["N", 0.0, 0.5, 0.4008], ["N", 0.1667, 0.8333, 0.4008], ["N", 0.0, 0.0, 0.4008], ["N", 0.1667, 0.3333, 0.4008], ["N", 0.3333, 0.6667, 0.4008], ["N", 0.3333, 0.1667, 0.4008], ["N", 0.5, 0.5, 0.4008], ["N", 0.6667, 0.8333, 0.4008], ["N", 0.5, 0.0, 0.4008], ["N", 0.6667, 0.3333, 0.4008], ["N", 0.8333, 0.6667, 0.4008], ["N", 0.8333, 0.1667, 0.4008], ["Ga", 0.0, 0.5, 0.3609], ["Ga", 0.1667, 0.8333, 0.3609], ["Ga", 0.0, 0.0, 0.3609], ["Ga", 0.1667, 0.3333, 0.3609], ["Ga", 0.3333, 0.6667, 0.3609], ["Ga", 0.3333, 0.1667, 0.3609], ["Ga", 0.5, 0.5, 0.3609], ["Ga", 0.6667, 0.8333, 0.3609], ["Ga", 0.5, 0.0, 0.3609], ["Ga", 0.6667, 0.3333, 0.3609], ["Ga", 0.8333, 0.6667, 0.3609], ["Ga", 0.8333, 0.1667, 0.3609], ["N", 0.1667, 0.6667, 0.3478], ["N", 0.3333, 1.0, 0.3478], ["N", 0.1667, 0.1667, 0.3478], ["N", 0.3333, 0.5, 0.3478], ["N", 0.5, 0.8333, 0.3478], ["N", 0.5, 0.3333, 0.3478], ["N", 0.6667, 0.6667, 0.3478], ["N", 0.8333, 1.0, 0.3478], ["N", 0.6667, 0.1667, 0.3478], ["N", 0.8333, 0.5, 0.3478], ["N", 0.0, 0.8333, 0.3478], ["N", 1.0, 0.3333, 0.3478], ["H", 0.3333, 1.0, 0.3269], ["H", 0.1667, 0.1667, 0.3269], ["H", 0.3333, 0.5, 0.3269], ["H", 0.5, 0.8333, 0.3269], ["H", 0.6667, 0.6667, 0.3269], ["H", 0.6667, 0.1667, 0.3269], ["H", 0.8333, 0.5, 0.3269], ["H", 0.0, 0.8333, 0.3269], ["H", 1.0, 0.3333, 0.3269], ["Ga", 0.0111, 0.5189, 0.9981], ["Ga", 0.1724, 0.8421, 0.999], ["Ga", 0.9961, 0.9997, 0.0067], ["Ga", 0.1736, 0.339, 0.9982], ["Ga", 0.3256, 0.6614, 0.0018], ["Ga", 0.3316, 0.1701, 0.0043], ["Ga", 0.5011, 0.5027, 0.9984], ["Ga", 0.6682, 0.829, 0.0002], ["Ga", 0.5128, 0.0059, 0.9975], ["Ga", 0.6662, 0.3319, 0.9979], ["Ga", 0.8449, 0.6595, 0.9999], ["Ga", 0.8391, 0.1709, 0.0003], ["N", 0.169, 0.6797, 0.015], ["N", 0.3428, 0.0069, 0.0117], ["N", 0.1635, 0.1651, 0.0146], ["N", 0.3367, 0.5007, 0.0142], ["N", 0.499, 0.8313, 0.0116], ["N", 0.4999, 0.335, 0.0123], ["N", 0.6748, 0.6622, 0.0121], ["N", 0.8309, 0.9993, 0.0146], ["N", 0.6721, 0.1713, 0.0132], ["N", 0.8317, 0.4911, 0.0137], ["N", 0.0014, 0.835, 0.013], ["N", 0.0078, 0.3433, 0.0109], ["Ga", 0.1662, 0.6675, 0.0536], ["Ga", 0.3351, 0.9996, 0.0526], ["Ga", 0.1669, 0.168, 0.0544], ["Ga", 0.334, 0.4998, 0.0531], ["Ga", 0.4996, 0.8333, 0.0522], ["Ga", 0.502, 0.3354, 0.0528], ["Ga", 0.6677, 0.6654, 0.0523], ["Ga", 0.8314, 0.9999, 0.0541], ["Ga", 0.6672, 0.1679, 0.0526], ["Ga", 0.833, 0.498, 0.0529], ["Ga", 0.0, 0.8316, 0.0535], ["Ga", 0.0016, 0.3357, 0.0517], ["N", 0.0, 0.5, 0.0661], ["N", 0.1667, 0.8333, 0.0661], ["N", 0.0, 0.0, 0.0661], ["N", 0.1667, 0.3333, 0.0661], ["N", 0.3333, 0.6667, 0.0661], ["N", 0.3333, 0.1667, 0.0661], ["N", 0.5, 0.5, 0.0661], ["N", 0.6667, 0.8333, 0.0661], ["N", 0.5, 0.0, 0.0661], ["N", 0.6667, 0.3333, 0.0661], ["N", 0.8333, 0.6667, 0.0661], ["N", 0.8333, 0.1667, 0.0661], ["Ga", 0.0, 0.5, 0.1061], ["Ga", 0.1667, 0.8333, 0.1061], ["Ga", 0.0, 0.0, 0.1061], ["Ga", 0.1667, 0.3333, 0.1061], ["Ga", 0.3333, 0.6667, 0.1061], ["Ga", 0.3333, 0.1667, 0.1061], ["Ga", 0.5, 0.5, 0.1061], ["Ga", 0.6667, 0.8333, 0.1061], ["Ga", 0.5, 0.0, 0.1061], ["Ga", 0.6667, 0.3333, 0.1061], ["Ga", 0.8333, 0.6667, 0.1061], ["Ga", 0.8333, 0.1667, 0.1061], ["N", 0.1667, 0.6667, 0.1192], ["N", 0.3333, 1.0, 0.1192], ["N", 0.1667, 0.1667, 0.1192], ["N", 0.3333, 0.5, 0.1192], ["N", 0.5, 0.8333, 0.1192], ["N", 0.5, 0.3333, 0.1192], ["N", 0.6667, 0.6667, 0.1192], ["N", 0.8333, 1.0, 0.1192], ["N", 0.6667, 0.1667, 0.1192], ["N", 0.8333, 0.5, 0.1192], ["N", 0.0, 0.8333, 0.1192], ["N", 1.0, 0.3333, 0.1192], ["Ga", 0.1667, 0.6667, 0.1591], ["Ga", 0.3333, 1.0, 0.1591], ["Ga", 0.1667, 0.1667, 0.1591], ["Ga", 0.3333, 0.5, 0.1591], ["Ga", 0.5, 0.8333, 0.1591], ["Ga", 0.5, 0.3333, 0.1591], ["Ga", 0.6667, 0.6667, 0.1591], ["Ga", 0.8333, 1.0, 0.1591], ["Ga", 0.6667, 0.1667, 0.1591], ["Ga", 0.8333, 0.5, 0.1591], ["Ga", 0.0, 0.8333, 0.1591], ["Ga", 1.0, 0.3333, 0.1591], ["N", 0.0, 0.5, 0.1722], ["N", 0.1667, 0.8333, 0.1722], ["N", 0.0, 0.0, 0.1722], ["N", 0.1667, 0.3333, 0.1722], ["N", 0.3333, 0.6667, 0.1722], ["N", 0.3333, 0.1667, 0.1722], ["N", 0.5, 0.5, 0.1722], ["N", 0.6667, 0.8333, 0.1722], ["N", 0.5, 0.0, 0.1722], ["N", 0.6667, 0.3333, 0.1722], ["N", 0.8333, 0.6667, 0.1722], ["N", 0.8333, 0.1667, 0.1722], ["Ga", 0.0, 0.5, 0.2122], ["Ga", 0.1667, 0.8333, 0.2122], ["Ga", 0.0, 0.0, 0.2122], ["Ga", 0.1667, 0.3333, 0.2122], ["Ga", 0.3333, 0.6667, 0.2122], ["Ga", 0.3333, 0.1667, 0.2122], ["Ga", 0.5, 0.5, 0.2122], ["Ga", 0.6667, 0.8333, 0.2122], ["Ga", 0.5, 0.0, 0.2122], ["Ga", 0.6667, 0.3333, 0.2122], ["Ga", 0.8333, 0.6667, 0.2122], ["Ga", 0.8333, 0.1667, 0.2122], ["N", 0.1667, 0.6667, 0.2252], ["N", 0.3333, 1.0, 0.2252], ["N", 0.1667, 0.1667, 0.2252], ["N", 0.3333, 0.5, 0.2252], ["N", 0.5, 0.8333, 0.2252], ["N", 0.5, 0.3333, 0.2252], ["N", 0.6667, 0.6667, 0.2252], ["N", 0.8333, 1.0, 0.2252], ["N", 0.6667, 0.1667, 0.2252], ["N", 0.8333, 0.5, 0.2252], ["N", 0.0, 0.8333, 0.2252], ["N", 1.0, 0.3333, 0.2252], ["H", 0.3333, 1.0, 0.2461], ["H", 0.1667, 0.1667, 0.2461], ["H", 0.3333, 0.5, 0.2461], ["H", 0.5, 0.8333, 0.2461], ["H", 0.6667, 0.6667, 0.2461], ["H", 0.6667, 0.1667, 0.2461], ["H", 0.8333, 0.5, 0.2461], ["H", 0.0, 0.8333, 0.2461], ["H", 1.0, 0.3333, 0.2461], ["Si", 0.9001, 0.7496, 0.6414], ["O", 0.8686, 0.3558, 0.6572], ["Si", 0.2655, 0.6236, 0.9404], ["O", 0.3248, 0.0198, 0.6527], ["O", 0.663, 0.1289, 0.6851], ["O", 0.198, 0.6737, 0.8526], ["O", 0.6793, 0.7544, 0.8244], ["O", 0.1716, 0.7606, 0.802], ["O", 0.4216, 0.7455, 0.8177], ["O", 0.7195, 0.3311, 0.793], ["O", 0.8882, 0.1109, 0.8696], ["O", 0.0985, 0.2948, 0.6089], ["Ge", 0.6202, 0.0696, 0.7187], ["O", 0.99, 0.7735, 0.9152], ["O", 0.4635, 0.5053, 0.8697], ["Ge", 0.5963, 0.8037, 0.9364], ["Si", 0.3923, 0.7293, 0.7253], ["Ge", 0.6053, 0.668, 0.8809], ["O", 0.2912, 0.3734, 0.718], ["Ge", 0.0296, 0.5285, 0.8487], ["O", 0.5079, 0.8908, 0.7188], ["O", 0.1385, 0.6099, 0.6591], ["O", 0.4609, 0.2443, 0.8101], ["O", 0.0671, 0.8274, 0.7623], ["O", 0.9266, 0.5532, 0.8717], ["Ge", 0.704, 0.013, 0.8652], ["O", 0.6292, 0.8774, 0.778], ["Ge", 0.869, 0.6267, 0.8958], ["O", 0.3997, 0.2068, 0.8672], ["O", 0.7724, 0.3999, 0.7104], ["O", 0.3292, 0.6439, 0.6972], ["O", 0.033, 0.3796, 0.8578], ["Ge", 0.373, 0.0798, 0.7439], ["Ge", 0.197, 0.2455, 0.7426], ["O", 0.5724, 0.0404, 0.9623], ["O", 0.6809, 0.0124, 0.8293], ["Ge", 0.3526, 0.3277, 0.8807], ["O", 0.2329, 0.0286, 0.6008], ["O", 0.696, 0.8166, 0.9646], ["O", 0.6658, 0.2993, 0.8461], ["Ge", 0.6402, 0.7592, 0.7554], ["O", 0.0367, 0.863, 0.659], ["O", 0.6643, 0.895, 0.6081], ["O", 0.4189, 0.4123, 0.663], ["Ge", 0.9364, 0.4949, 0.7252], ["O", 0.2082, 0.5688, 0.9716], ["O", 0.7629, 0.6681, 0.8762], ["Ge", 0.8587, 0.4611, 0.632], ["O", 0.3563, 0.3093, 0.9161], ["O", 0.5894, 0.6712, 0.9163], ["O", 0.035, 0.1291, 0.727], ["Ge", 0.5607, 0.2118, 0.8743], ["O", 0.9323, 0.492, 0.7609], ["Ge", 0.7263, 0.3064, 0.6795], ["O", 0.4217, 0.7579, 0.944], ["O", 0.0487, 0.198, 0.8241], ["Si", 0.0407, 0.162, 0.6279], ["O", 0.0092, 0.5142, 0.6104], ["Si", 0.0359, 0.2352, 0.8559], ["Si", 0.0204, 0.2102, 0.7923], ["Ge", 0.5177, 0.3849, 0.6384], ["O", 0.269, 0.4978, 0.9244], ["O", 0.901, 0.7369, 0.6087], ["O", 0.6154, 0.8288, 0.8716], ["O", 0.0183, 0.672, 0.7159], ["Si", 0.0802, 0.8355, 0.7953], ["O", 0.3907, 0.0114, 0.7752], ["O", 0.1819, 0.8805, 0.9623], ["Ge", 0.0668, 0.7358, 0.9429], ["O", 0.4768, 0.6625, 0.7406], ["O", 0.72, 0.3689, 0.6102], ["O", 0.4802, 0.5129, 0.9618], ["O", 0.1604, 0.3681, 0.67], ["Ge", 0.7998, 0.9365, 0.6296], ["O", 0.2151, 0.2838, 0.9659], ["Ge", 0.3523, 0.0658, 0.8064], ["O", 0.1763, 0.2574, 0.8712], ["Si", 0.3671, 0.0643, 0.6211], ["O", 0.9595, 0.6278, 0.9711], ["O", 0.2617, 0.9461, 0.7213], ["O", 0.9271, 0.7583, 0.8091], ["O", 0.1625, 0.1563, 0.6447], ["O", 0.3092, 0.6197, 0.6102], ["O", 0.892, 0.1043, 0.6451], ["Ge", 0.2744, 0.3143, 0.6836], ["O", 0.5393, 0.1624, 0.73], ["Ge", 0.1533, 0.7863, 0.7373], ["O", 0.6149, 0.3457, 0.6617], ["O", 0.9666, 0.0132, 0.6086], ["Ge", 0.1831, 0.6464, 0.6249], ["O", 0.7628, 0.2441, 0.9288], ["O", 0.7752, 0.1242, 0.7371], ["O", 0.8123, 0.5116, 0.9236], ["Ge", 0.1668, 0.5152, 0.6847], ["O", 0.6437, 0.3453, 0.9612], ["O", 0.1619, 0.2988, 0.774], ["Si", 0.8876, 0.4049, 0.7895], ["O", 0.9307, 0.2874, 0.7893], ["O", 0.0458, 0.4387, 0.7114], ["Ge", 0.2968, 0.7898, 0.8268], ["Ge", 0.8748, 0.0435, 0.7441], ["O", 0.7843, 0.7979, 0.6488], ["O", 0.2649, 0.7184, 0.7443], ["Ge", 0.3343, 0.4025, 0.9421], ["Si", 0.7006, 0.3492, 0.9306], ["O", 0.3821, 0.9724, 0.8326], ["O", 0.688, 0.9751, 0.9228], ["O", 0.5982, 0.0755, 0.8796], ["O", 0.1698, 0.998, 0.8061], ["O", 0.593, 0.3037, 0.9049], ["Si", 0.6265, 0.3436, 0.8172], ["O", 0.9256, 0.0557, 0.7786], ["O", 0.6906, 0.6499, 0.7713], ["O", 0.4791, 0.0259, 0.6095], ["O", 0.9595, 0.5061, 0.8158], ["O", 0.562, 0.5143, 0.6135], ["Ge", 0.6022, 0.851, 0.8131], ["Ge", 0.7461, 0.6681, 0.8053], ["O", 0.43, 0.2347, 0.6181], ["O", 0.1905, 0.7957, 0.6129], ["O", 0.6643, 0.5041, 0.8198], ["O", 0.3082, 0.186, 0.7538], ["O", 0.2333, 0.1393, 0.6921], ["Si", 0.7173, 0.0991, 0.945], ["Ge", 0.1792, 0.0277, 0.6636], ["O", 0.1557, 0.6613, 0.9265], ["O", 0.8615, 0.5954, 0.652], ["O", 0.849, 0.137, 0.9647], ["O", 0.7769, 0.8694, 0.7334]]}, "structure_after_r2scan": {"lattice_angstrom": [[9.567, 5.524, 0.0], [-9.567, 5.524, 0.0], [0.0, 0.0, 48.964]], "sites_fractional": [["Ga", 0.9999, 0.5053, 0.5714], ["Ga", 0.1742, 0.8442, 0.5769], ["Ga", 0.0032, 0.9995, 0.5718], ["Ga", 0.1643, 0.3327, 0.5739], ["Ga", 0.3317, 0.6622, 0.5737], ["Ga", 0.3272, 0.1568, 0.5718], ["Ga", 0.5063, 0.4973, 0.5773], ["Ga", 0.6645, 0.836, 0.5727], ["Ga", 0.4982, 0.9994, 0.5735], ["Ga", 0.6711, 0.3375, 0.574], ["Ga", 0.8406, 0.6761, 0.5739], ["Ga", 0.8354, 0.1674, 0.5665], ["N", 0.1681, 0.6684, 0.5601], ["N", 0.3379, 0.9972, 0.5575], ["N", 0.1659, 0.1691, 0.5597], ["N", 0.3372, 0.4953, 0.5618], ["N", 0.4969, 0.8315, 0.5604], ["N", 0.4998, 0.3297, 0.5614], ["N", 0.668, 0.6688, 0.5618], ["N", 0.8348, 0.0, 0.5587], ["N", 0.6682, 0.1681, 0.5604], ["N", 0.8342, 0.5063, 0.5598], ["N", 0.0074, 0.8379, 0.5596], ["N", 0.0005, 0.3377, 0.5593], ["Ga", 0.168, 0.6689, 0.5207], ["Ga", 0.3328, 0.9983, 0.5194], ["Ga", 0.167, 0.1673, 0.52], ["Ga", 0.3349, 0.4996, 0.5212], ["Ga", 0.4987, 0.8332, 0.5205], ["Ga", 0.4999, 0.3335, 0.521], ["Ga", 0.6667, 0.6662, 0.5211], ["Ga", 0.8335, 0.9983, 0.519], ["Ga", 0.6642, 0.1666, 0.5198], ["Ga", 0.8335, 0.5015, 0.5201], ["Ga", 0.0024, 0.8336, 0.5203], ["Ga", 0.0021, 0.3359, 0.5192], ["N", 0.0, 0.5, 0.5069], ["N", 0.1667, 0.8333, 0.5069], ["N", 0.0, 0.0, 0.5069], ["N", 0.1667, 0.3333, 0.5069], ["N", 0.3333, 0.6667, 0.5069], ["N", 0.3333, 0.1667, 0.5069], ["N", 0.5, 0.5, 0.5069], ["N", 0.6667, 0.8333, 0.5069], ["N", 0.5, 0.0, 0.5069], ["N", 0.6667, 0.3333, 0.5069], ["N", 0.8333, 0.6667, 0.5069], ["N", 0.8333, 0.1667, 0.5069], ["Ga", 0.0, 0.5, 0.4669], ["Ga", 0.1667, 0.8333, 0.4669], ["Ga", 0.0, 0.0, 0.4669], ["Ga", 0.1667, 0.3333, 0.4669], ["Ga", 0.3333, 0.6667, 0.4669], ["Ga", 0.3333, 0.1667, 0.4669], ["Ga", 0.5, 0.5, 0.4669], ["Ga", 0.6667, 0.8333, 0.4669], ["Ga", 0.5, 0.0, 0.4669], ["Ga", 0.6667, 0.3333, 0.4669], ["Ga", 0.8333, 0.6667, 0.4669], ["Ga", 0.8333, 0.1667, 0.4669], ["N", 0.1667, 0.6667, 0.4539], ["N", 0.3333, 1.0, 0.4539], ["N", 0.1667, 0.1667, 0.4539], ["N", 0.3333, 0.5, 0.4539], ["N", 0.5, 0.8333, 0.4539], ["N", 0.5, 0.3333, 0.4539], ["N", 0.6667, 0.6667, 0.4539], ["N", 0.8333, 1.0, 0.4539], ["N", 0.6667, 0.1667, 0.4539], ["N", 0.8333, 0.5, 0.4539], ["N", 0.0, 0.8333, 0.4539], ["N", 1.0, 0.3333, 0.4539], ["Ga", 0.1667, 0.6667, 0.4139], ["Ga", 0.3333, 1.0, 0.4139], ["Ga", 0.1667, 0.1667, 0.4139], ["Ga", 0.3333, 0.5, 0.4139], ["Ga", 0.5, 0.8333, 0.4139], ["Ga", 0.5, 0.3333, 0.4139], ["Ga", 0.6667, 0.6667, 0.4139], ["Ga", 0.8333, 1.0, 0.4139], ["Ga", 0.6667, 0.1667, 0.4139], ["Ga", 0.8333, 0.5, 0.4139], ["Ga", 0.0, 0.8333, 0.4139], ["Ga", 1.0, 0.3333, 0.4139], ["N", 0.0, 0.5, 0.4008], ["N", 0.1667, 0.8333, 0.4008], ["N", 0.0, 0.0, 0.4008], ["N", 0.1667, 0.3333, 0.4008], ["N", 0.3333, 0.6667, 0.4008], ["N", 0.3333, 0.1667, 0.4008], ["N", 0.5, 0.5, 0.4008], ["N", 0.6667, 0.8333, 0.4008], ["N", 0.5, 0.0, 0.4008], ["N", 0.6667, 0.3333, 0.4008], ["N", 0.8333, 0.6667, 0.4008], ["N", 0.8333, 0.1667, 0.4008], ["Ga", 0.0, 0.5, 0.3609], ["Ga", 0.1667, 0.8333, 0.3609], ["Ga", 0.0, 0.0, 0.3609], ["Ga", 0.1667, 0.3333, 0.3609], ["Ga", 0.3333, 0.6667, 0.3609], ["Ga", 0.3333, 0.1667, 0.3609], ["Ga", 0.5, 0.5, 0.3609], ["Ga", 0.6667, 0.8333, 0.3609], ["Ga", 0.5, 0.0, 0.3609], ["Ga", 0.6667, 0.3333, 0.3609], ["Ga", 0.8333, 0.6667, 0.3609], ["Ga", 0.8333, 0.1667, 0.3609], ["N", 0.1667, 0.6667, 0.3478], ["N", 0.3333, 1.0, 0.3478], ["N", 0.1667, 0.1667, 0.3478], ["N", 0.3333, 0.5, 0.3478], ["N", 0.5, 0.8333, 0.3478], ["N", 0.5, 0.3333, 0.3478], ["N", 0.6667, 0.6667, 0.3478], ["N", 0.8333, 1.0, 0.3478], ["N", 0.6667, 0.1667, 0.3478], ["N", 0.8333, 0.5, 0.3478], ["N", 0.0, 0.8333, 0.3478], ["N", 1.0, 0.3333, 0.3478], ["H", 0.3333, 1.0, 0.3269], ["H", 0.1667, 0.1667, 0.3269], ["H", 0.3333, 0.5, 0.3269], ["H", 0.5, 0.8333, 0.3269], ["H", 0.6667, 0.6667, 0.3269], ["H", 0.6667, 0.1667, 0.3269], ["H", 0.8333, 0.5, 0.3269], ["H", 0.0, 0.8333, 0.3269], ["H", 1.0, 0.3333, 0.3269], ["Ga", 0.0078, 0.5173, 0.998], ["Ga", 0.1695, 0.8404, 0.9988], ["Ga", 0.9946, 0.999, 0.0059], ["Ga", 0.171, 0.3374, 0.9983], ["Ga", 0.3218, 0.6589, 0.0015], ["Ga", 0.33, 0.1692, 0.0036], ["Ga", 0.4986, 0.501, 0.9981], ["Ga", 0.6659, 0.8276, 1.0], ["Ga", 0.5101, 0.0041, 0.9975], ["Ga", 0.6639, 0.3307, 0.9978], ["Ga", 0.8424, 0.6585, 0.9995], ["Ga", 0.8359, 0.1688, 0.9999], ["N", 0.1662, 0.6779, 0.0148], ["N", 0.3402, 0.0056, 0.0115], ["N", 0.1622, 0.1638, 0.0144], ["N", 0.3347, 0.4995, 0.0141], ["N", 0.496, 0.8289, 0.0115], ["N", 0.498, 0.3338, 0.0122], ["N", 0.6722, 0.661, 0.012], ["N", 0.8292, 0.998, 0.0143], ["N", 0.6699, 0.17, 0.0131], ["N", 0.8293, 0.4906, 0.0137], ["N", 0.9992, 0.8341, 0.0128], ["N", 0.0048, 0.3415, 0.0107], ["Ga", 0.166, 0.6674, 0.0535], ["Ga", 0.335, 0.9996, 0.0524], ["Ga", 0.1668, 0.168, 0.0543], ["Ga", 0.3339, 0.4998, 0.053], ["Ga", 0.4993, 0.8331, 0.0521], ["Ga", 0.5019, 0.3353, 0.0526], ["Ga", 0.6676, 0.6652, 0.0521], ["Ga", 0.8313, 0.9999, 0.0538], ["Ga", 0.6671, 0.1679, 0.0524], ["Ga", 0.8327, 0.4979, 0.0528], ["Ga", 0.9998, 0.8316, 0.0533], ["Ga", 0.0014, 0.3358, 0.0516], ["N", 0.0, 0.5, 0.0661], ["N", 0.1667, 0.8333, 0.0661], ["N", 0.0, 0.0, 0.0661], ["N", 0.1667, 0.3333, 0.0661], ["N", 0.3333, 0.6667, 0.0661], ["N", 0.3333, 0.1667, 0.0661], ["N", 0.5, 0.5, 0.0661], ["N", 0.6667, 0.8333, 0.0661], ["N", 0.5, 0.0, 0.0661], ["N", 0.6667, 0.3333, 0.0661], ["N", 0.8333, 0.6667, 0.0661], ["N", 0.8333, 0.1667, 0.0661], ["Ga", 0.0, 0.5, 0.1061], ["Ga", 0.1667, 0.8333, 0.1061], ["Ga", 0.0, 0.0, 0.1061], ["Ga", 0.1667, 0.3333, 0.1061], ["Ga", 0.3333, 0.6667, 0.1061], ["Ga", 0.3333, 0.1667, 0.1061], ["Ga", 0.5, 0.5, 0.1061], ["Ga", 0.6667, 0.8333, 0.1061], ["Ga", 0.5, 0.0, 0.1061], ["Ga", 0.6667, 0.3333, 0.1061], ["Ga", 0.8333, 0.6667, 0.1061], ["Ga", 0.8333, 0.1667, 0.1061], ["N", 0.1667, 0.6667, 0.1192], ["N", 0.3333, 1.0, 0.1192], ["N", 0.1667, 0.1667, 0.1192], ["N", 0.3333, 0.5, 0.1192], ["N", 0.5, 0.8333, 0.1192], ["N", 0.5, 0.3333, 0.1192], ["N", 0.6667, 0.6667, 0.1192], ["N", 0.8333, 1.0, 0.1192], ["N", 0.6667, 0.1667, 0.1192], ["N", 0.8333, 0.5, 0.1192], ["N", 0.0, 0.8333, 0.1192], ["N", 1.0, 0.3333, 0.1192], ["Ga", 0.1667, 0.6667, 0.1591], ["Ga", 0.3333, 1.0, 0.1591], ["Ga", 0.1667, 0.1667, 0.1591], ["Ga", 0.3333, 0.5, 0.1591], ["Ga", 0.5, 0.8333, 0.1591], ["Ga", 0.5, 0.3333, 0.1591], ["Ga", 0.6667, 0.6667, 0.1591], ["Ga", 0.8333, 1.0, 0.1591], ["Ga", 0.6667, 0.1667, 0.1591], ["Ga", 0.8333, 0.5, 0.1591], ["Ga", 0.0, 0.8333, 0.1591], ["Ga", 1.0, 0.3333, 0.1591], ["N", 0.0, 0.5, 0.1722], ["N", 0.1667, 0.8333, 0.1722], ["N", 0.0, 0.0, 0.1722], ["N", 0.1667, 0.3333, 0.1722], ["N", 0.3333, 0.6667, 0.1722], ["N", 0.3333, 0.1667, 0.1722], ["N", 0.5, 0.5, 0.1722], ["N", 0.6667, 0.8333, 0.1722], ["N", 0.5, 0.0, 0.1722], ["N", 0.6667, 0.3333, 0.1722], ["N", 0.8333, 0.6667, 0.1722], ["N", 0.8333, 0.1667, 0.1722], ["Ga", 0.0, 0.5, 0.2122], ["Ga", 0.1667, 0.8333, 0.2122], ["Ga", 0.0, 0.0, 0.2122], ["Ga", 0.1667, 0.3333, 0.2122], ["Ga", 0.3333, 0.6667, 0.2122], ["Ga", 0.3333, 0.1667, 0.2122], ["Ga", 0.5, 0.5, 0.2122], ["Ga", 0.6667, 0.8333, 0.2122], ["Ga", 0.5, 0.0, 0.2122], ["Ga", 0.6667, 0.3333, 0.2122], ["Ga", 0.8333, 0.6667, 0.2122], ["Ga", 0.8333, 0.1667, 0.2122], ["N", 0.1667, 0.6667, 0.2252], ["N", 0.3333, 1.0, 0.2252], ["N", 0.1667, 0.1667, 0.2252], ["N", 0.3333, 0.5, 0.2252], ["N", 0.5, 0.8333, 0.2252], ["N", 0.5, 0.3333, 0.2252], ["N", 0.6667, 0.6667, 0.2252], ["N", 0.8333, 1.0, 0.2252], ["N", 0.6667, 0.1667, 0.2252], ["N", 0.8333, 0.5, 0.2252], ["N", 0.0, 0.8333, 0.2252], ["N", 1.0, 0.3333, 0.2252], ["H", 0.3333, 1.0, 0.2461], ["H", 0.1667, 0.1667, 0.2461], ["H", 0.3333, 0.5, 0.2461], ["H", 0.5, 0.8333, 0.2461], ["H", 0.6667, 0.6667, 0.2461], ["H", 0.6667, 0.1667, 0.2461], ["H", 0.8333, 0.5, 0.2461], ["H", 0.0, 0.8333, 0.2461], ["H", 1.0, 0.3333, 0.2461], ["Si", 0.8964, 0.7458, 0.6417], ["O", 0.8599, 0.3488, 0.6575], ["Si", 0.2585, 0.6188, 0.9404], ["O", 0.3207, 0.0156, 0.6529], ["O", 0.6509, 0.1205, 0.6855], ["O", 0.184, 0.6636, 0.853], ["O", 0.6652, 0.7441, 0.8248], ["O", 0.1579, 0.7506, 0.8025], ["O", 0.4079, 0.7361, 0.8181], ["O", 0.7064, 0.3213, 0.7932], ["O", 0.8734, 0.1014, 0.8701], ["O", 0.0968, 0.2915, 0.6092], ["Ge", 0.6086, 0.0611, 0.7191], ["O", 0.9807, 0.7683, 0.915], ["O", 0.4489, 0.4976, 0.8699], ["Ge", 0.5886, 0.7985, 0.9364], ["Si", 0.3808, 0.7209, 0.7257], ["Ge", 0.5917, 0.6601, 0.8809], ["O", 0.2799, 0.3656, 0.7189], ["Ge", 0.0156, 0.5188, 0.8489], ["O", 0.4965, 0.8823, 0.7191], ["O", 0.1316, 0.6045, 0.6594], ["O", 0.4476, 0.2344, 0.8104], ["O", 0.054, 0.8174, 0.7628], ["O", 0.9131, 0.5456, 0.8717], ["Ge", 0.6896, 0.0043, 0.8654], ["O", 0.6155, 0.8673, 0.7783], ["Ge", 0.8579, 0.6214, 0.8957], ["O", 0.387, 0.1998, 0.8674], ["O", 0.7622, 0.3916, 0.7107], ["O", 0.3182, 0.6361, 0.6976], ["O", 0.0183, 0.3699, 0.8583], ["Ge", 0.3608, 0.0704, 0.7444], ["Ge", 0.1846, 0.2359, 0.7432], ["O", 0.5665, 0.0364, 0.9622], ["O", 0.6677, 0.0029, 0.8295], ["Ge", 0.3391, 0.3198, 0.8808], ["O", 0.2297, 0.0262, 0.6009], ["O", 0.6898, 0.8116, 0.9643], ["O", 0.6524, 0.2893, 0.8463], ["Ge", 0.6279, 0.7498, 0.7558], ["O", 0.0331, 0.8589, 0.6592], ["O", 0.6636, 0.8929, 0.6083], ["O", 0.4125, 0.4079, 0.664], ["Ge", 0.9258, 0.4859, 0.7256], ["O", 0.2022, 0.5646, 0.9716], ["O", 0.7501, 0.6614, 0.8763], ["Ge", 0.8532, 0.4565, 0.6323], ["O", 0.3468, 0.3029, 0.9162], ["O", 0.578, 0.6643, 0.9163], ["O", 0.0228, 0.1194, 0.7276], ["Ge", 0.5473, 0.2033, 0.8745], ["O", 0.9206, 0.4824, 0.7613], ["Ge", 0.7172, 0.2986, 0.6798], ["O", 0.4144, 0.7531, 0.9443], ["O", 0.0346, 0.1881, 0.8248], ["Si", 0.0385, 0.1589, 0.6284], ["O", 0.0047, 0.5111, 0.6107], ["Si", 0.0213, 0.2255, 0.8565], ["Si", 0.0069, 0.2001, 0.7929], ["Ge", 0.5107, 0.381, 0.6391], ["O", 0.2625, 0.4932, 0.9244], ["O", 0.8974, 0.7337, 0.609], ["O", 0.6006, 0.8202, 0.8718], ["O", 0.007, 0.6629, 0.7164], ["Si", 0.0666, 0.8255, 0.7958], ["O", 0.3779, 0.0015, 0.7757], ["O", 0.1755, 0.8767, 0.962], ["Ge", 0.0606, 0.7324, 0.9423], ["O", 0.4647, 0.6531, 0.7409], ["O", 0.7155, 0.3654, 0.6103], ["O", 0.4757, 0.5093, 0.9616], ["O", 0.1528, 0.3611, 0.6704], ["Ge", 0.7974, 0.9341, 0.6303], ["O", 0.2112, 0.2806, 0.9661], ["Ge", 0.3389, 0.0557, 0.8068], ["O", 0.1623, 0.2486, 0.8717], ["Si", 0.3632, 0.0612, 0.6214], ["O", 0.9551, 0.6245, 0.9707], ["O", 0.2494, 0.9367, 0.7218], ["O", 0.9133, 0.7486, 0.8096], ["O", 0.1598, 0.1523, 0.6451], ["O", 0.3043, 0.6165, 0.6104], ["O", 0.8904, 0.1021, 0.6455], ["Ge", 0.2676, 0.3091, 0.6844], ["O", 0.5271, 0.1533, 0.7305], ["Ge", 0.1412, 0.7771, 0.7379], ["O", 0.607, 0.3404, 0.6622], ["O", 0.9636, 0.0102, 0.609], ["Ge", 0.1785, 0.6429, 0.6253], ["O", 0.7546, 0.2386, 0.9283], ["O", 0.7638, 0.116, 0.7374], ["O", 0.803, 0.5055, 0.9233], ["Ge", 0.1566, 0.5074, 0.6851], ["O", 0.6382, 0.3403, 0.9612], ["O", 0.1486, 0.2883, 0.7746], ["Si", 0.8746, 0.3948, 0.7899], ["O", 0.9175, 0.2773, 0.7897], ["O", 0.0351, 0.4303, 0.7116], ["Ge", 0.2832, 0.7803, 0.8273], ["Ge", 0.8625, 0.0347, 0.7447], ["O", 0.7814, 0.7949, 0.6493], ["O", 0.2534, 0.7098, 0.7448], ["Ge", 0.3286, 0.3988, 0.9421], ["Si", 0.6919, 0.3431, 0.9303], ["O", 0.3683, 0.9627, 0.8331], ["O", 0.6802, 0.9692, 0.9226], ["O", 0.5829, 0.066, 0.8798], ["O", 0.1566, 0.9881, 0.8065], ["O", 0.5823, 0.2967, 0.905], ["Si", 0.6132, 0.3337, 0.8173], ["O", 0.9122, 0.0456, 0.7792], ["O", 0.6777, 0.6402, 0.7717], ["O", 0.4756, 0.0236, 0.6096], ["O", 0.946, 0.4964, 0.8161], ["O", 0.5559, 0.5102, 0.614], ["Ge", 0.5885, 0.8411, 0.8134], ["Ge", 0.7324, 0.6581, 0.8058], ["O", 0.4251, 0.2315, 0.6186], ["O", 0.1873, 0.7926, 0.6131], ["O", 0.6509, 0.4939, 0.8201], ["O", 0.2958, 0.1765, 0.7543], ["O", 0.2287, 0.1346, 0.6926], ["Si", 0.7104, 0.0943, 0.9446], ["Ge", 0.1755, 0.0233, 0.6641], ["O", 0.1492, 0.6566, 0.9264], ["O", 0.8568, 0.5913, 0.6521], ["O", 0.8429, 0.1337, 0.9643], ["O", 0.7645, 0.8609, 0.7338]]}, "definitions": "The barrier for holes is the channel's valence edge less the insulator's, and that for electrons is the insulator's conduction edge less the channel's. By our own rule, the glass's valence edge passes over one filled level for every 20 anions, which in oxides usually puts it 0.2 to 0.7 eV under the highest, and with nitrogen can put it further. Its conduction edge passes over up to as many empty levels that are spread over fewer than ten atoms.", "notes_on_the_results": {"known_limit": "Against 12 measured cases on GaN and SiC, ten of this method's conduction edges were within about 0.8 eV, as often high as low. MgO's was about 3 eV too low, and that of an oxide of Al and Ti 1.5 eV too high. So a change in the barrier for electrons between insulators was no better than predicting none. "}, "run_times": ["r²SCAN and HSE06 on the channel's crystal (4 atoms): 11 s on 16 vCPUs (Intel Xeon).", "melt, quench and vibrations of the glass with PET-MAD, 6 runs (111 atoms): 1,515 to 1,641 s each on 4 vCPUs (AMD EPYC).", "r²SCAN relaxation of the glass in the DFT code, 6 runs (111 atoms): 100 to 684 s each on 16 vCPUs (AMD EPYC).", "levels of the glass in the DFT code, once with HSE06 and twice with dielectric-dependent PBE0, 6 runs (111 atoms): 326 to 715 s each on 16 vCPUs (AMD EPYC, Intel Xeon).", "melt and quench of the insulator on the channel with PET-MAD, 10 runs (297 atoms): 781 to 1,289 s each on 16 vCPUs (AMD EPYC, Intel Xeon).", "r²SCAN relaxation of the stack in the DFT code, 10 runs (387 atoms): 376 to 726 s each on 16 vCPUs (AMD EPYC)."]}